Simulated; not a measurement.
{"property": "how strain changes a hop's barrier", "host": "orthorhombic Si2N2O", "formula": "Si2N2O", "defect": "an interstitial Cl", "symbol": "Cl_i", "method": "Plane-wave PAW DFT, in a supercell of 160 sites with one k-point away from Γ, Gaussian smearing of 0.01 eV and no symmetry, at 0 K and without vibrations, dispersion or spin–orbit coupling. The starts are the lowest form and the highest saddle of the lowest path for long-range travel that a search with elastic bands had found in r²SCAN, without strain and with an older build. r²SCAN relaxed the atoms to 0.005 eV/Å without strain, and to 0.01 at each strain of the series. The saddle, to twice those forces, came from a minimum-mode search that tested its curvature and order once but not its ends, and was mostly followed by relaxations across that mode and our own Newton steps along it. HSE06 and PBEsol each moved the atoms again, without strain. Each method has its own lattice and elastic constants, and its cutoff's middle is 570 eV in r²SCAN, 510 eV in HSE06 and 510 eV in PBEsol. Each relaxed cell was searched for lower electronic states. A strained one starts from the unstrained structure and magnetic order, so another form may come lower under strain. Dipoles come from the stress less the perfect supercell's, averaged over the defect's own symmetry. Charged formation energies have Kumagai and Oba's correction, with r²SCAN's static permittivity and its slope in the strain. Their dipoles take the band edge's own slope, in place of the program's estimated offset. A barrier is a plain difference of energies.", "known_error": "This kind missed its check against measurements. The main methods missed five measured migration volumes, all small, by 93% of their mean size on average. Only one was in a host with a gap, germanium, where r²SCAN has the right sign but over twice the size. No saddle's anisotropy was checked. A migration volume can depend on the supercell's size, mostly in oxides and Ge. In r²SCAN a larger supercell changed 13 of 77 migration volumes by over 10% and 0.5 Å³, with a median of 19% among those. Ten of them were among the 32 in oxides, and two among the five in Ge.", "definitions": "Strain and stress are positive in tension. The conventional cell's a lies along x and its b in the plane of x and y, and tensors are listed as xx, yy, zz, yz, xz and xy. The elastic dipole is minus the formation energy's slope in the strain, with the atoms' chemical potentials fixed. The relaxation volume is that energy's slope in the pressure, where 1 Å³ is 6.24 meV/GPa. It's the crystal's change of volume at a fixed number of sites. An atom's listed neighbours are only its nearest, and may leave out bonds that are over about a tenth longer. A charged defect's values depend on where its electrons go, and have the Fermi level tied to the valence band's top unless they name the conduction band. Where a strain splits either edge, dipoles and slopes take its mean. The barrier is the saddle's energy over the lowest form's, which needn't lie beside it, and leaves out the defect's formation. The migration dipole is the saddle's less the mean over the lowest form's orientations, and a positive migration volume means that pressure raises the barrier. Under biaxial strain the crystal is a film on the named plane with a free face, and under uniaxial stress a bar along the named direction with free sides, both by linear elasticity.", "notes": ["This charge needn't be the stable one at a given Fermi level.", "Without strain, one such path runs only along one line, or any equivalent one, and the search found none as low that spreads further."], "host_crystal": {"space_group": "Cmc2_1", "a_b_c_Å": {"r²SCAN": [8.885, 5.501, 4.856], "HSE06": [8.887, 5.506, 4.857], "PBEsol": [8.92, 5.517, 4.864]}, "volume_per_atom_Å3": {"r²SCAN": 11.87, "HSE06": 11.88, "PBEsol": 11.97}, "bulk_modulus_GPa": {"r²SCAN": 134, "HSE06": 143, "PBEsol": 123}, "elastic_constants_in_r²SCAN_GPa": {"C11": 322, "C12": 78, "C13": 51, "C22": 245, "C23": 31, "C33": 338, "C44": 144, "C55": 64, "C66": 79}, "band_gap_eV": {"r²SCAN": 5.63, "HSE06": 6.59, "PBEsol": 4.95}, "gap_under_pressure_meV_per_GPa": {"r²SCAN": 66.4, "HSE06": 57.8, "PBEsol": 64.8}}, "lowest_form": {"charge": 1, "net_spin_μB": 0, "structure_in_r²SCAN": {"point_group_within_0.1_Å": "1", "in_words": "One Cl lies between the sites, with 1 N at 1.78 Å.", "nearest_atoms_Å": ["Cl 0.00 0.00 0.00", "N 1.40 -0.98 -0.51"]}, "Bader_charges_and_volumes_in_r²SCAN": "Cl +0.03 e and 18.1 Å³; the perfect host's N -2.41 e and 17.5 Å³; the perfect host's O -1.70 e and 17.9 Å³; the perfect host's Si +3.26 e and 3.0 Å³", "elastic_dipole_eV": {"r²SCAN": [5.1, 4.8, 6.3, 0.8, 0.0, 1.4], "HSE06": [4.9, 4.6, 5.9, 0.9, 0.0, 1.4], "PBEsol": [3.8, 3.4, 5.0, 0.8, -0.2, 1.1]}, "relaxation_volume_Å3": {"r²SCAN": 6.4, "HSE06": 5.7, "PBEsol": 5.2}, "relaxation_volume_with_the_Fermi_level_at_the_conduction_band_Å3": {"r²SCAN": 17.1, "HSE06": 15.0, "PBEsol": 15.6}}, "saddle": {"charge": 1, "net_spin_μB": 0, "structure_in_r²SCAN": {"point_group_within_0.1_Å": "m", "in_words": "One Cl lies between the sites, with 1 O at 1.74 Å.", "nearest_atoms_Å": ["Cl 0.00 0.00 0.00", "O 0.00 1.66 0.52"]}, "Bader_charges_and_volumes_in_r²SCAN": "Cl +0.20 e and 19.0 Å³", "elastic_dipole_eV": {"r²SCAN": [5.1, 7.8, 0.5, 2.3, 0.0, 0.0], "HSE06": [5.2, 7.6, 0.6, 2.2, 0.0, 0.0], "PBEsol": [3.2, 6.1, -0.1, 2.0, 0.0, 0.0]}, "relaxation_volume_Å3": {"r²SCAN": 5.7, "HSE06": 5.2, "PBEsol": 4.3}, "relaxation_volume_with_the_Fermi_level_at_the_conduction_band_Å3": {"r²SCAN": 16.4, "HSE06": 14.5, "PBEsol": 14.7}}, "hop": {"largest_moves_between_its_ends": "Cl by (0.0, 0.0, -2.4) Å", "barrier_eV": {"r²SCAN": 0.76, "HSE06": 0.81, "PBEsol": 0.68}, "migration_dipole_eV": {"r²SCAN": [-0.1, 3.0, -5.8, 2.3, 0.0, 0.0], "HSE06": [0.3, 3.0, -5.2, 2.2, 0.0, 0.0], "PBEsol": [-0.6, 2.7, -5.1, 2.0, 0.0, 0.0]}, "migration_volume_Å3": {"r²SCAN": -0.7, "HSE06": -0.5, "PBEsol": -0.9}, "slopes_of_the_barrier": {"meV_per_%_of_biaxial_strain": {"(0 0 1)": {"r²SCAN": -43, "HSE06": -48, "PBEsol": -34}}, "meV_per_%_of_strain_under_uniaxial_stress": {"[1 0 0]": {"r²SCAN": 3, "HSE06": 0, "PBEsol": 8}}}, "classical_rates_with_an_assumed_prefactor_of_1e13_per_s": {"at_400_°C": {"log10_of_hops_per_s": {"r²SCAN": 7.3, "HSE06": 7.0, "PBEsol": 7.9}, "factor_at_1_GPa_of_pressure": {"r²SCAN": 1.1, "HSE06": 1.1, "PBEsol": 1.1}, "range_of_the_methods_in_decades": 0.9}}}, "agreement_of_the_methods": "Each of the defect's volumes and slopes has 3 methods. Of the 6 that aren't close to zero, they agree on every sign, and their range is a median 21% of the largest size.", "series_in_r²SCAN": {"hydrostatic_pressure": {"volume_change_%": [-1.5, 0.0, 1.5], "pressure_GPa": [1.95, 0.0, -2.08], "lowest_form": {"mean_distance_from_Cl_to_its_1_nearest_N_Å": [1.779, 1.784, 1.789]}, "saddle": {"mean_distance_from_Cl_to_its_1_nearest_O_Å": [1.739, 1.742, 1.744]}, "barrier_eV": [0.746, 0.756, 0.764]}, "biaxial_strain_on_(0 0 1)": {"strain_%": [-2.0, -1.0, 0.0, 1.0, 2.0], "stress_GPa": [-6.44, -3.37, 0.0, 3.68, 7.53], "volume_change_per_unit_strain": 1.76, "lowest_form": {"mean_distance_from_Cl_to_its_1_nearest_N_Å": [1.77, 1.778, 1.784, 1.79, 1.794]}, "saddle": {"mean_distance_from_Cl_to_its_1_nearest_O_Å": [1.731, 1.738, 1.742, 1.744, 1.744]}, "barrier_eV": [0.845, 0.799, 0.756, 0.712, 0.664]}, "uniaxial_stress_along_[1 0 0]": {"strain_%": [-1.0, 0.0, 1.0], "stress_GPa": [-2.91, 0.0, 2.94], "volume_change_per_unit_strain": 0.57, "lowest_form": {"mean_distance_from_Cl_to_its_1_nearest_N_Å": [1.784, 1.784, 1.784]}, "saddle": {"mean_distance_from_Cl_to_its_1_nearest_O_Å": [1.742, 1.742, 1.742]}, "barrier_eV": [0.751, 0.756, 0.756]}}, "run_times": ["r²SCAN relaxation and search for lower states of the perfect supercell, in the DFT code (160 atoms): 101 s on 8 vCPUs (AMD EPYC).", "r²SCAN relaxation and search for lower states, in the DFT code (161 atoms): 149 s on 8 vCPUs (AMD EPYC 9755).", "r²SCAN relaxations and searches for lower states under strain of the perfect supercell, in the DFT code, 3 runs (160 atoms): 156 to 574 s each on 8 vCPUs (AMD EPYC).", "r²SCAN relaxations and searches for lower states under strain, in the DFT code (161 atoms): 1,036 s on 8 vCPUs (AMD EPYC).", "r²SCAN saddle search and search for lower states, in the DFT code (161 atoms): 1,364 s on 8 vCPUs (Intel Xeon).", "r²SCAN saddle searches and searches for lower states under strain, in the DFT code (161 atoms): 2,708 s on 8 vCPUs (Intel Xeon).", "HSE06 relaxation and search for lower states of the perfect supercell, in the DFT code (160 atoms): 24 s on one H200.", "HSE06 relaxation and search for lower states, in the DFT code (161 atoms): 26 s on one H100.", "HSE06 saddle search and search for lower states, in the DFT code (161 atoms): 35 s on one H100.", "PBEsol relaxation and search for lower states of the perfect supercell, in the DFT code (160 atoms): 53 s on 8 vCPUs (AMD EPYC).", "PBEsol relaxation and search for lower states, in the DFT code (161 atoms): 96 s on 8 vCPUs (AMD EPYC).", "PBEsol saddle search and search for lower states, in the DFT code (161 atoms): 162 s on 8 vCPUs (AMD EPYC 9755)."]}